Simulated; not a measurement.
{"material": "amorphous Si₀.₆Ti₀.₄O₁.₇₁N₀.₁₉ on 4H-SiC", "family": "amorphous insulators on GaN and silicon carbide", "design": {"channel": "4H-SiC", "host": "Si", "guest": "Ti", "share": 0.4, "nitrogen": 0.1}, "what": "one cell of amorphous Si₀.₆Ti₀.₄O₁.₇₁N₀.₁₉", "formula": "Ti16N8O68Si24", "method": "Quenched from the melt with the learned potential PET-MAD, which also gave the vibrations, and relaxed with its cell in r²SCAN (our DFT code). The gap with vibrations is from one snapshot, so its difference from the gap at rest is noisy. A gap is at Γ. It passes over one filled level for every 20 anions, and up to as many empty ones that are spread over fewer than ten atoms. The optical permittivity is from r²SCAN in VASP.", "check_against_measurements": {"summary": "Barriers for holes were compared with 18 photoemission values from three groups, mostly of simple oxides on GaN. A change of insulator within one group's values was 0.63 eV off, against 1.03 eV for predicting no change, but among the metal oxides alone it was hardly better than predicting no change. Barriers for electrons failed the same check (1.6 eV off, no better than no change), and oxynitrides, the interface's own dipole and the other properties are unchecked.", "properties": {"barrier for holes": {"bar": "missed, with an error in a change of 0.63 eV, where 0.5 was allowed and predicting no change gives 1.03", "least_change_taken_as_resolved": "0.65 eV"}}, "failed": {"barrier for electrons": "an error in a change of 1.63 eV, against a bar of 0.50 and 1.60 for predicting no change"}}, "known_limit": "Against 12 measured cases on GaN and SiC, ten of this method's conduction edges were within about 0.8 eV, as often high as low. MgO's was about 3 eV too low, and that of an oxide of Al and Ti 1.5 eV too high. So a change in the barrier for electrons between insulators was no better than predicting none.", "caveats": ["By our own rule, a cell is partly crystallised if its cations' strongest Bragg peak is over half a perfect crystal's. Glassy ones have 0.15 to 0.4 of it, and some lie between.", "The hybrid's gaps of these glasses can miss those of real films by about 2 eV either way. Silica's is 9.9 eV against a measured 8.9 (Afanas'ev and Stesmans, 2000), and MgO's barriers on GaN are 2.3 eV for holes and 0.1 for electrons, against a measured 1.2 and 2.8 (Supardan and colleagues, 2019)."], "quench_ps": 13.8, "partly_crystallised": false, "density_g_cm3": 2.413, "optical_permittivity_zz": 2.903, "gap_ev": {"r2scan": 2.789, "hse06": 3.815, "dielectric_dependent_pbe0": 5.453, "dielectric_dependent_pbe0_with_vibrations": 5.351}, "cations": {"Si": {"anions_around": 4.0, "median_bond_angstrom": 1.632}, "Ti": {"anions_around": 4.688, "median_bond_angstrom": 1.86}}, "largest_force_left_ev_angstrom": 0.02, "structure_from_learned_potential": {"lattice_angstrom": [[12.172, 0.0, 0.0], [0.0, 12.172, 0.0], [0.0, 0.0, 12.172]], "sites_fractional": [["O", 0.6629, 0.0761, 0.7638], ["Ti", 0.8405, 0.0159, 0.0965], ["O", 0.2072, 0.4292, 0.2643], ["Si", 0.2208, 0.6289, 0.5264], ["Si", 0.7014, 0.1641, 0.2712], ["O", 0.4876, 0.7818, 0.5384], ["O", 0.3458, 0.1959, 0.5875], ["Si", 0.5923, 0.5661, 0.3411], ["Si", 0.4928, 0.5264, 0.001], ["O", 0.2022, 0.0889, 0.8875], ["O", 0.7823, 0.0821, 0.9744], ["O", 0.8759, 0.3984, 0.9531], ["N", 0.3958, 0.1542, 0.0924], ["O", 0.6945, 0.713, 0.5502], ["Ti", 0.3257, 0.9586, 0.3507], ["N", 0.9892, 0.2049, 0.9156], ["O", 0.6283, 0.9126, 0.448], ["Ti", 0.0646, 0.1012, 0.9734], ["O", 0.9621, 0.5861, 0.9144], ["O", 0.404, 0.0637, 0.9122], ["O", 0.4478, 0.4244, 0.0708], ["Ti", 0.1228, 0.1259, 0.2269], ["O", 0.3528, 0.8105, 0.3593], ["Si", 0.475, 0.7386, 0.9284], ["O", 0.202, 0.0061, 0.2712], ["O", 0.9926, 0.0365, 0.0986], ["Si", 0.4258, 0.7271, 0.4319], ["Si", 0.3855, 0.0703, 0.5875], ["O", 0.1487, 0.6049, 0.418], ["Ti", 0.4478, 0.1607, 0.2394], ["O", 0.1413, 0.6921, 0.8981], ["Si", 0.614, 0.8254, 0.547], ["Ti", 0.2875, 0.1779, 0.9793], ["O", 0.2082, 0.8556, 0.7557], ["N", 0.9534, 0.802, 0.609], ["Si", 0.6734, 0.5803, 0.5731], ["O", 0.5215, 0.4675, 0.2927], ["O", 0.8935, 0.365, 0.3828], ["O", 0.7461, 0.5535, 0.8606], ["O", 0.3474, 0.6365, 0.489], ["Ti", 0.9081, 0.4572, 0.4929], ["O", 0.8329, 0.9478, 0.7394], ["Ti", 0.8869, 0.6591, 0.6352], ["O", 0.5125, 0.0602, 0.5541], ["Si", 0.2717, 0.3326, 0.3314], ["O", 0.6686, 0.8918, 0.8713], ["Si", 0.1316, 0.8175, 0.8619], ["Ti", 0.0882, 0.4817, 0.187], ["O", 0.6262, 0.5259, 0.4641], ["O", 0.9948, 0.5835, 0.6862], ["O", 0.4089, 0.6284, 0.9716], ["N", 0.4591, 0.0341, 0.3368], ["Ti", 0.5334, 0.3662, 0.1842], ["Si", 0.4954, 0.1077, 0.0049], ["O", 0.1986, 0.5477, 0.6235], ["O", 0.5407, 0.4839, 0.8818], ["O", 0.8092, 0.5672, 0.0688], ["O", 0.3371, 0.0051, 0.6991], ["O", 0.3926, 0.3016, 0.2803], ["Si", 0.0544, 0.8261, 0.5219], ["O", 0.195, 0.3289, 0.6756], ["O", 0.0272, 0.411, 0.5482], ["O", 0.6104, 0.5554, 0.6856], ["O", 0.541, 0.7908, 0.0316], ["N", 0.6639, 0.1322, 0.3975], ["O", 0.7966, 0.528, 0.5906], ["O", 0.8371, 0.7309, 0.7578], ["O", 0.67, 0.4098, 0.1399], ["O", 0.1928, 0.8964, 0.9497], ["Si", 0.0331, 0.6513, 0.3733], ["Si", 0.9127, 0.307, 0.8612], ["Si", 0.9116, 0.8416, 0.7385], ["N", 0.309, 0.9892, 0.5011], ["O", 0.0073, 0.8582, 0.8311], ["O", 0.9856, 0.3746, 0.1929], ["O", 0.9931, 0.1792, 0.2843], ["O", 0.9726, 0.3703, 0.7601], ["O", 0.0251, 0.6052, 0.2503], ["Si", 0.6201, 0.5714, 0.8178], ["Ti", 0.7036, 0.1625, 0.8779], ["Si", 0.6975, 0.5398, 0.1345], ["Ti", 0.6483, 0.8906, 0.0155], ["O", 0.3989, 0.8355, 0.8764], ["O", 0.6361, 0.8838, 0.6621], ["O", 0.5937, 0.5876, 0.0655], ["O", 0.3101, 0.3018, 0.902], ["O", 0.1796, 0.763, 0.553], ["N", 0.1616, 0.4821, 0.834], ["O", 0.1205, 0.5262, 0.049], ["O", 0.0317, 0.7849, 0.3968], ["O", 0.2814, 0.3586, 0.4634], ["O", 0.5737, 0.1984, 0.9462], ["O", 0.7577, 0.0577, 0.2081], ["Si", 0.5734, 0.0386, 0.4318], ["Si", 0.9182, 0.2895, 0.274], ["Si", 0.3036, 0.3222, 0.5902], ["Ti", 0.3063, 0.9538, 0.8573], ["O", 0.2055, 0.219, 0.3082], ["O", 0.6969, 0.5891, 0.2598], ["O", 0.566, 0.6917, 0.8404], ["O", 0.1637, 0.1726, 0.08], ["N", 0.5835, 0.215, 0.206], ["O", 0.796, 0.2556, 0.2408], ["O", 0.7918, 0.2641, 0.8188], ["Si", 0.0957, 0.5685, 0.9233], ["Si", 0.8472, 0.5275, 0.9463], ["O", 0.519, 0.6755, 0.3534], ["O", 0.7844, 0.8781, 0.0778], ["Si", 0.6996, 0.9496, 0.756], ["Ti", 0.2327, 0.911, 0.6066], ["Ti", 0.0793, 0.4538, 0.6931], ["Ti", 0.2814, 0.3974, 0.7918], ["O", 0.0995, 0.9489, 0.5505], ["O", 0.5701, 0.0109, 0.0542], ["O", 0.3812, 0.3952, 0.6709], ["O", 0.9348, 0.6051, 0.4528]]}, "structure_after_r2scan": {"lattice_angstrom": [[12.145, 0.516, 0.243], [0.516, 12.396, 0.315], [0.243, 0.315, 12.102]], "sites_fractional": [["O", 0.6531, 0.0842, 0.7413], ["Ti", 0.8335, 0.0093, 0.0713], ["O", 0.199, 0.4228, 0.2652], ["Si", 0.2271, 0.6236, 0.5266], ["Si", 0.7092, 0.1635, 0.2702], ["O", 0.4901, 0.7734, 0.5461], ["O", 0.3445, 0.1908, 0.5904], ["Si", 0.598, 0.5589, 0.3516], ["Si", 0.4935, 0.5385, 0.0171], ["O", 0.2075, 0.0972, 0.8848], ["O", 0.7735, 0.0725, 0.9428], ["O", 0.8733, 0.3949, 0.9506], ["N", 0.395, 0.1606, 0.0927], ["O", 0.7005, 0.708, 0.5559], ["Ti", 0.3318, 0.9641, 0.3519], ["N", 0.9836, 0.1942, 0.9159], ["O", 0.6257, 0.8982, 0.4406], ["Ti", 0.067, 0.0892, 0.9737], ["O", 0.9595, 0.5827, 0.9099], ["O", 0.4002, 0.0619, 0.9184], ["O", 0.4491, 0.4391, 0.0903], ["Ti", 0.1404, 0.1393, 0.2395], ["O", 0.3561, 0.8172, 0.3747], ["Si", 0.4701, 0.7488, 0.9405], ["O", 0.2059, 0.0073, 0.2733], ["O", 0.9818, 0.0051, 0.0686], ["Si", 0.4317, 0.7247, 0.4412], ["Si", 0.3814, 0.0645, 0.5852], ["O", 0.1615, 0.6043, 0.4165], ["Ti", 0.4565, 0.1665, 0.2348], ["O", 0.1328, 0.6975, 0.8986], ["Si", 0.6121, 0.8202, 0.5495], ["Ti", 0.2844, 0.1767, 0.9831], ["O", 0.2081, 0.8557, 0.7502], ["N", 0.9491, 0.8007, 0.5965], ["Si", 0.679, 0.5779, 0.5821], ["O", 0.5313, 0.4625, 0.3145], ["O", 0.9004, 0.3669, 0.3958], ["O", 0.7469, 0.5604, 0.8623], ["O", 0.3564, 0.6335, 0.4959], ["Ti", 0.9204, 0.4594, 0.499], ["O", 0.8194, 0.9471, 0.7219], ["Ti", 0.8815, 0.6642, 0.6276], ["O", 0.5087, 0.0477, 0.5462], ["Si", 0.2758, 0.3327, 0.3356], ["O", 0.6525, 0.9038, 0.8644], ["Si", 0.1211, 0.8224, 0.8535], ["Ti", 0.0804, 0.4812, 0.1868], ["O", 0.6344, 0.5263, 0.4774], ["O", 0.991, 0.5817, 0.6809], ["O", 0.4067, 0.6436, 0.9898], ["N", 0.4611, 0.0352, 0.3306], ["Ti", 0.5403, 0.3728, 0.1979], ["Si", 0.4928, 0.1069, 0.9993], ["O", 0.2043, 0.5387, 0.623], ["O", 0.5439, 0.4962, 0.8974], ["O", 0.8109, 0.5614, 0.0694], ["O", 0.335, 0.9978, 0.6981], ["O", 0.4, 0.3074, 0.2813], ["Si", 0.0561, 0.8223, 0.5124], ["O", 0.2016, 0.3298, 0.6862], ["O", 0.0439, 0.4114, 0.5491], ["O", 0.6103, 0.5609, 0.6957], ["O", 0.5348, 0.7982, 0.0377], ["N", 0.6674, 0.1119, 0.3904], ["O", 0.8053, 0.5256, 0.5989], ["O", 0.8327, 0.7345, 0.7506], ["O", 0.6755, 0.4097, 0.1444], ["O", 0.1602, 0.9126, 0.9336], ["Si", 0.0419, 0.6513, 0.3737], ["Si", 0.908, 0.3031, 0.86], ["Si", 0.9034, 0.8406, 0.7245], ["N", 0.3034, 0.9969, 0.5017], ["O", 0.9968, 0.8549, 0.8125], ["O", 0.9774, 0.3809, 0.197], ["O", 0.0035, 0.1865, 0.2915], ["O", 0.9765, 0.3684, 0.7622], ["O", 0.0287, 0.6053, 0.254], ["Si", 0.6194, 0.58, 0.8268], ["Ti", 0.6969, 0.1648, 0.8525], ["Si", 0.7003, 0.5356, 0.1396], ["Ti", 0.6419, 0.8901, 0.0119], ["O", 0.3847, 0.8431, 0.8885], ["O", 0.6286, 0.8831, 0.6586], ["O", 0.5926, 0.5921, 0.0774], ["O", 0.3065, 0.3025, 0.9078], ["O", 0.1793, 0.7554, 0.5525], ["N", 0.1627, 0.4873, 0.8324], ["O", 0.1172, 0.5281, 0.0484], ["O", 0.0378, 0.7826, 0.389], ["O", 0.2823, 0.3588, 0.4656], ["O", 0.5657, 0.193, 0.931], ["O", 0.7747, 0.0774, 0.1866], ["Si", 0.5746, 0.0279, 0.4235], ["Si", 0.9171, 0.2956, 0.2851], ["Si", 0.3077, 0.3183, 0.5931], ["Ti", 0.2948, 0.9634, 0.8516], ["O", 0.2269, 0.2162, 0.3176], ["O", 0.7026, 0.5761, 0.2656], ["O", 0.5612, 0.7005, 0.8475], ["O", 0.1562, 0.1616, 0.0839], ["N", 0.5898, 0.2197, 0.2022], ["O", 0.7965, 0.2588, 0.268], ["O", 0.7909, 0.2686, 0.8143], ["Si", 0.0935, 0.5739, 0.9211], ["Si", 0.8482, 0.5245, 0.9451], ["O", 0.5244, 0.6732, 0.3566], ["O", 0.7758, 0.8765, 0.0731], ["Si", 0.686, 0.9555, 0.7435], ["Ti", 0.2303, 0.9035, 0.5981], ["Ti", 0.0797, 0.4534, 0.6977], ["Ti", 0.2863, 0.3975, 0.7912], ["O", 0.0986, 0.9402, 0.5349], ["O", 0.5713, 0.0139, 0.061], ["O", 0.3878, 0.3813, 0.6669], ["O", 0.9427, 0.6075, 0.4562]]}, "run_times": ["r²SCAN and HSE06 on the channel's crystal in our DFT code (8 atoms): 8 s on 16 vCPUs (Intel Xeon).", "melt, quench and vibrations of the glass with PET-MAD, 6 runs (116 atoms): 1,697 to 2,317 s each on 4 vCPUs (AMD EPYC, Intel Xeon).", "r²SCAN relaxation of the glass in our DFT code, 6 runs (116 atoms): 208 to 825 s each on 16 vCPUs (AMD EPYC, Intel Xeon).", "levels of the glass in our DFT code, once with HSE06 and twice with dielectric-dependent PBE0, 6 runs (116 atoms): 332 to 835 s each on 16 vCPUs (AMD EPYC, Intel Xeon).", "melt and quench of the insulator on the channel with PET-MAD, 10 runs (281 atoms): 696 to 1,962 s each on 16 vCPUs (AMD EPYC, Intel Xeon).", "r²SCAN relaxation of the stack in our DFT code, 10 runs (377 atoms): 299 to 570 s each on 16 vCPUs (Intel Xeon)."]}